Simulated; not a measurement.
{"formula": "SrPt4Sn12", "space_group": "Im-3", "property": "Mössbauer parameters", "of": {"nucleus": "119Sn"}, "method": {"name": "r²SCAN", "program": "dft", "known_error": "In our tests its isomer shifts missed 27 measured ones by 0.12 mm/s on average, and its splittings were typically a quarter off, and too large for tin(II)."}, "notes": ["The parameters are for atoms at rest. Velocities are for the γ ray of 23.87 keV. The splitting has the sign of eQVzz, for the excited level's tabulated quadrupole moment Q of −132 mb (Stone, IAEA, INDC(NDS)-0833, 2021).", "The isomer shift is against CaSnO₃ or SnO₂, from the density at the nucleus by a straight line that is fitted to the measured shifts of 27 sites. How well it ranks similar crystals hasn't been tested.", "Spin–orbit coupling is left out, which can move the gradients at and beside Pt and Sn. In our tests it moved some heavy elements' by next to nothing, and Bi's in Bi₂Se₃ by over half.", "Where the asymmetry is near 1, the signs and Vzz's axis say little.", "The remaining notes are on the crystal's structure and ground state.", "r²SCAN puts grey tin, the reference for Sn, about 0.1 eV per atom too far below white tin, the metal (against the real difference in Mehl et al., arXiv:2010.07168). So a metal's formation energy can be about 0.1 eV too high for each Sn atom, as our fit to measured intermetallics also finds, with a wide scatter. That changes its energy above the hull only where elemental Sn is a competing phase."], "values": {"sites": {"Sn": {"isomer_shift_mm_per_s": 2.16, "quadrupole_splitting_mm_per_s": -0.87, "Vzz_1e21_V_per_m2": 9.13, "asymmetry": 0.97, "Vzz_axis": "along ⟨100⟩"}}}, "structure": {"cell": {"a": 9.484}, "sites": [["Sr", "2a", 0, 0, 0], ["Pt", "8c", 0.25, 0.25, 0.25], ["Sn", "24g", 0, 0.1586, 0.3451]], "relaxed_in": "r²SCAN", "starting_structure": "a calculated one from the Alexandria database"}, "ground_state": {"method": "r²SCAN", "program": "dft", "energy_above_hull_meV_per_atom": 3, "magnetic_order": "none"}, "notes_on_the_results": {"notes": ["By Löwdin's projections, Sn's valence shell holds 1.50 s and 2.54 p electrons, of which the p orbital along the axis of Vzz holds 0.78 electrons, and the two across it 0.88 each on average. These counts move charge from anions to cations, so they compare only between sites with like neighbours, and to about 0.03 electron. In our tests an imbalance of under 0.2 electron followed the gradient poorly. In a few test crystals an s electron was worth about +3.6 mm/s of shift, and a p electron −0.4."]}, "run_times": {"this_property": ["r²SCAN single point with electric field gradients (17 atoms, 8×8×8 k-mesh): 16 s on 16 vCPUs (Intel Xeon).", "r²SCAN single point with electric field gradients (17 atoms, 6×6×6 k-mesh): 24 s on 4 vCPUs (Intel Xeon).", "r²SCAN single point (17 atoms, 6×6×6 k-mesh): 43 s on 4 vCPUs (Intel Xeon).", "Together these used 8.7 vCPU-minutes."]}}